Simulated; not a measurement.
{"formula": "La2Pd2In", "space_group": "P4/mbm", "property": "phonon-limited electrical resistivity", "method": {"name": "Harmonic phonons and their coupling to the electrons by linear response in r²SCAN, without spin–orbit coupling, and then the Boltzmann equation, whose result our own script scales to the converged plasma energy", "program": "dft", "known_error": "In our tests it gave 0.35 to 1.6 times the measured resistivities of 37 compounds, and typically 0.85 times."}, "notes": ["The mesh of phonons stands for a supercell 11 Å wide. The electrons' smearing of 0.4 eV, with which the phonons were calculated, can hide a weak charge-density wave. For the sums over the Fermi surface, the phonons and their coupling were interpolated onto a much denser mesh.", "The resistivity that is given without an axis is the inverse of the conductivity's mean over directions, the mean free path is a mean too, and the plasma energy a root mean square.", "In our tests on 20 superconductors, λ in r²SCAN was typically 1.5 times the value inferred from experiment."], "caution": "Some of these results are doubtful; see the notes after them.", "values": {"resistivity_300K_microohm_cm": 58, "resistivity_by_axis_300K_microohm_cm": {"a": 60, "c": 54}, "resistivity_rise_300K_percent_per_K": 0.34, "resistivity_77K_microohm_cm": 13, "resistivity_of_8nm_wire_along_best_of_three_axes_300K_microohm_cm": 69, "current_weighted_mean_free_path_300K_nm": 3.7, "drude_lifetime_300K_fs": 7.0, "electronic_thermal_conductivity_by_wiedemann_franz_300K_W_per_m_K": 13, "plasma_energy_eV": 3.5, "plasma_energy_by_axis_eV": {"a": 3.4, "c": 3.7}, "root_mean_square_fermi_speed_1e6_m_per_s": 0.4, "states_of_both_spins_at_fermi_level_per_eV_per_atom": 0.71, "electron_phonon_coupling_lambda": 0.59, "transport_electron_phonon_coupling": 0.62, "phonon_energy_below_which_half_of_the_transport_coupling_lies_meV": 8.9, "phonon_energy_below_which_half_of_the_resistivity_at_77K_lies_meV": 8.4}, "structure": {"cell": {"a": 7.924, "c": 3.959}, "sites": [["La", "4g", 0.1768, 0.6768, 0], ["Pd", "4h", 0.3725, 0.8725, 0.5], ["In", "2b", 0, 0, 0.5]], "relaxed_in": "r²SCAN", "starting_structure": "a calculated one from the Materials Project"}, "ground_state": {"method": "r²SCAN", "program": "dft", "energy_above_hull_meV_per_atom": 0, "magnetic_order": "none"}, "notes_on_the_results": {"notes": ["The density of states is averaged over much less than 0.1 eV, and a mean over that range differs from it.", "In μΩ cm, the resistivity is 1207 times the transport coupling, λ_tr, over the square of the plasma energy in eV, times 0.99 for how fully 300 K excites the phonons, and times 0.94 for the rest: the current favours the states that scatter least, and the bands change within kT of the Fermi level. The rise with temperature and the value at 77 K are by Ziman's formula, which at 77 K lay 10 to 80% above the full Boltzmann equation in our tests.", "The wire is a square one along c, the best of three directions at right angles, whose walls scatter every electron diffusely. Wires in other directions may differ: in our two tests on cubic metals, they gave up to 7% more in NiAl, and about twice as much in ReO₃.", "The mean free path isn't scaled to the converged plasma energy, and its convergence with the mesh for the Fermi surface wasn't checked. With an eighth of the points on the mesh for the Fermi surface, the resistivity comes out 10% lower, and changes by up to 11% along single directions, and the wire's differs by 5%. That is usually mostly the coarser mesh's own error, and no error bar. The full mesh's density of states is within 3% of the converged one. There were 2 runs, in which the phonons' mesh, the k-points and the Fermi surface's mesh stood for supercells of the following widths. At 11, 34 and 90 Å, the Fermi surface wasn't well resolved, and λ was 0.54. The run at 11, 34 and 134 Å gave this result. The phonons' own mesh wasn't refined. At q = (0.5, 0, 0), q = (0.5, 0, 0.5), q = (0.5, 0.5, 0) and q = (0.5, 0.5, 0.5) in the reciprocal axes of the cell that is given, where a distortion would double the primitive cell, the phonons are merely interpolated, so an instability there could be missed.", "The remaining notes are on the crystal's structure and ground state.", "Learned potentials relaxed some other structures of this formula and put them higher, and DFT didn't calculate them, so one may still be lower."]}, "run_times": {"this_property": ["r²SCAN single point, 2 runs (10 atoms): 10 s (32 k-points) and 28 s (350 k-points) on 4 vCPUs (AMD EPYC).", "r²SCAN relaxation (10 atoms, 160 k-points, 4 steps): 9 s on 16 vCPUs (AMD EPYC).", "r²SCAN DFPT electron–phonon coupling with its ground state, Boltzmann resistivity and Eliashberg equations, 2 runs (10 atoms, 108 k-points, 4-point q-mesh): 30 min (2,048-point fine k- and q-mesh) and 33 min (6,912-point fine k- and q-mesh) on 60 vCPUs (Intel Xeon).", "Together these used 63 vCPU-hours."]}}